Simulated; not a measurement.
{"formula": "CdSiP2", "space_group": "I-42d", "property": "the elastic constants, and the bulk, shear and Young's moduli, in a hybrid", "method": {"name": "small strains in a hybrid, starting from the crystal as relaxed in B3LYP", "program": "dft", "run_in": "B3LYP", "as_run": ["The DFT code strained the relaxed crystal in B3LYP. Its stresses are corrected for a coarse k-mesh by runs of r²SCAN."], "in_general": "The crystal is strained slightly along each independent direction, in the hybrid that relaxed it and its own magnetic order. Each cell's atoms are relaxed on a coarse k-mesh, and r²SCAN's change of stress on a fine one corrects for that, except in a magnetic or correlated insulator, or where a strain nearly closes r²SCAN's gap. The moduli are Hill's means at 0 K. The DFT code relaxes the crystal and each strained cell's atoms, and gives the stresses. Our own scripts combine them and fit the constants."}, "notes": ["The DFT code strained the relaxed crystal in B3LYP. Its stresses are corrected for a coarse k-mesh by runs of r²SCAN."], "structure": {"cell": {"a": 5.757, "c": 10.645}, "sites": [["Cd", "4a", 0, 0, 0], ["Si", "4b", 0, 0, 0.5], ["P", "8d", 0.2974, 0.25, 0.125]], "relaxed_in": "B3LYP", "starting_structure": "a calculated one from the Open Quantum Materials Database"}, "values": {"bulk_modulus_in_GPa": 75, "shear_modulus_in_GPa": 44, "Young's_modulus_in_GPa": 111}, "notes_on_the_results": {"notes": ["Elastic constants in GPa (atoms relaxed under strains of about 1%, x along a and y in the plane of a and b): C₁₁ = 120, C₁₂ = 49.8, C₁₃ = 56.5, C₃₃ = 105, C₄₄ = 58.6, C₆₆ = 54.7.", "A polycrystal, by Hill's mean: bulk modulus 74.5 GPa, shear modulus 44.2 GPa, Young's modulus 111 GPa, Poisson's ratio 0.25.", "Held at the hybrid's lattice and not its own, and with its atoms relaxed, r²SCAN gives a bulk modulus of 70.1 GPa and a shear modulus of 42.0 GPa."]}, "run_times": {"this_calculation": ["r²SCAN relaxation in a fixed cell for the elastic constants, 3 runs (8 atoms, 5×5×5 k-mesh): from 13 s (3 steps) to 20 s (4 steps) on 4 vCPUs (Intel Xeon), summing to 53 s.", "r²SCAN relaxation in a fixed cell for the elastic constants, 2 runs (8 atoms, 5×5×5 k-mesh, 5 steps): 9 to 10 s each on 16 vCPUs (AMD EPYC).", "B3LYP relaxation in a fixed cell for the elastic constants, 4 runs (8 atoms, 32 k-points): from 8 s (2 steps) to 11 s (3 steps) on 16 vCPUs (AMD EPYC), summing to 39 s.", "r²SCAN single point for the elastic constants, 8 runs (8 atoms): from 5 s (32 k-points) to 11 s (5×5×5 k-mesh) on 4 vCPUs (Intel Xeon), summing to 65 s.", "Together these used 23 vCPU-minutes."]}}